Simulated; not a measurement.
{"formula": "NpOBr2", "space_group": "Cm", "property": "orbital make-up of the electronic states", "method": {"name": "r²SCAN+rVV10, with Löwdin's projections of the states", "program": "our DFT code", "known_error": "In our tests on 61 crystals, our DFT code and VASP agreed within 0.05 eV on a centre and 1 point on a share nine times in ten, but another choice of orbitals often changes a share by 10 to 60% of itself, and typically moves a centre by 0.1 eV, or by 0.3 for an early metal's d and 0.7 for a metal's p."}, "notes": ["Our DFT code projects the states on free atoms' orbitals, made orthogonal by Löwdin's method, and our own script averages over energy, so counts and shares are approximate.", "A shell's centre is the mean energy of the middle 80% of its filled states, over all its element's atoms, and its marks are the means around their 10% and 90% points. Its count includes its share of the bonds, so a formally empty shell has one too.", "What a shell has below the lowest energy that is counted, as in the 2s bands of N, O and F, is left out, so its count can be short.", "Energies are from the valence-band top, and states are counted down to −12 eV. A shell may have gaps between its marks, so its centre is a mean and needn't be a level. Weight in a distant band can pull a mark far out, and the centre too.", "In reality the 5f states of Np are much changed by spin–orbit coupling and by correlation, which are left out, so their figures are only a rough guide.", "The shares of the highest filled and the lowest empty state are means over any states that are degenerate with them. Those within 0.3 eV can differ, since a flatter band nearby can outweigh that state.", "The rest of the states lies in shells that aren't named, such as most elements' outer s, or in no orbital, as between the atoms. Most metals' empty p shells aren't projected on, so their neighbours' counts and shares take in part of that weight.", "The d shell of Np is wide enough to take in part of the neighbours' states, so its weight in the filled states can be too high.", "These states are calculated without spin–orbit coupling, which would split Br 4p.", "The remaining notes are on the crystal's structure and ground state.", "A partly filled 5f shell has several states in r²SCAN, and a calculation can end in one that is up to 0.1 eV per atom above the lowest, with another gap and another ranking of the magnetic orders.", "The ground state's moments on neptunium are the spins alone, without the orbital moments that spin–orbit coupling brings. The real moments on neptunium, and their order, may be quite different, or they may vanish.", "r²SCAN puts the filled 5f levels of neptunium too high and the empty ones too low, so the real gap may be much wider than r²SCAN's, as it was by 1.5 to 2 eV in our tests of three dioxides.", "With spin–orbit coupling a gap in r²SCAN+rVV10 is usually too narrow, so it needn't be nearer the real one than the gap without.", "r²SCAN+rVV10 can choose the wrong magnetic order, or give one to a crystal that really has none."], "caution": "The crystal's structure or ground state is in some doubt; see the notes after the results.", "values": {"filled_shells": {"Np 6d": {"electrons_per_atom": 1.5, "centre_eV": -3.64, "lower_mark_eV": -4.9, "upper_mark_eV": -1.8}, "Np 5f": {"electrons_per_atom": 3.8, "centre_eV": -0.88, "lower_mark_eV": -3.1, "upper_mark_eV": -0.2}, "O 2p": {"electrons_per_atom": 4.6, "centre_eV": -3.51, "lower_mark_eV": -4.9, "upper_mark_eV": -1.2}, "Br 4p": {"electrons_per_atom": 5.2, "centre_eV": -2.27, "lower_mark_eV": -3.8, "upper_mark_eV": -1.2}}, "shares_within_0.3_eV_of_the_valence_band_top_percent": {"Np 5f": 77, "O 2p": 12, "Br 4p": 8, "Np 6d": 1, "the rest": 1}, "shares_within_0.3_eV_of_the_conduction_band_bottom_percent": {"Np 5f": 86, "Br 4p": 6, "Np 6d": 4, "O 2p": 3, "the rest": 1}, "shares_of_the_highest_filled_state_percent": {"Np 5f": 72, "O 2p": 14, "Br 4p": 13, "the rest": 1}, "shares_of_the_lowest_empty_state_percent": {"Np 5f": 86, "Np 6d": 7, "Br 4p": 5, "O 2p": 1, "the rest": 1}}, "structure": {"cell": {"a": 6.604, "b": 3.942, "c": 7.579, "beta": 107.23}, "sites": [["Np", "2a", 0, 0, 0], ["O", "2a", 0.3177, 0, 1], ["Br", "2a", 0.5598, 0, 0.7148], ["Br", "2a", 0.7537, 0, 0.285]], "relaxed_in": "r²SCAN+rVV10", "starting_structure": "a calculated one from the Alexandria database"}, "ground_state": {"method": "r²SCAN+rVV10", "program": "our DFT code", "energy_above_hull_meV_per_atom": 0, "magnetic_order": "antiferromagnetic"}, "notes_on_the_results": {"notes": ["The remaining notes are on the crystal's structure and ground state.", "Against the structure on which the magnetic orders were first compared, the lowest one's relaxation strains the crystal by up to 3.5% and shifts atoms by up to 0.09 Å."]}, "run_times": {"this_property": ["Our DFT code, r²SCAN+rVV10 single point with density of states (8 atoms, 243 k-points, 1,024-point k-mesh for the density of states, spin-polarised): 80 s on 16 vCPUs (Intel Xeon)."]}}